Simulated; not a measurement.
{"formula": "Ca2ZnN2", "space_group": "I4/mmm", "property": "lattice thermal conductivity", "of": {"temperature_K": 600}, "method": {"name": "the phonons' Boltzmann equation with three-phonon, four-phonon and isotope scattering, and wave-like tunnelling between branches, on forces from r²SCAN", "program": "The DFT code, phono3py 4.13 and FourPhonon 1.3, with our own scripts for the force constants", "known_error": "In our test of r²SCAN near 300 K on 44 crystals that are bonded in three dimensions, it lay typically 13% above single crystals' measured values and 50% above polycrystals', and one in ten was off by a factor of 2."}, "notes": ["The conductivity is a mean over directions, for the perfect lattice as it is at 0 K, whether or not that survives to this temperature.", "The force constants were fitted to the forces in 102 randomly displaced supercells, with Born charges found by perturbation theory with r²SCAN.", "The strongest bonds set the cubic forces' share, which says little of a loosely held atom.", "The carriers' medians are weighted by the heat that each mode carries, and that of the free path needn't be the product of the other two. These medians follow whichever modes still carry the heat, so more scattering can raise them.", "Branches are counted from the lowest at each wavevector.", "The phonons' mesh has 2,890 wavevectors, and a listed mode's share of the heat is that of all its equivalent wavevectors together. The modes nearest Γ also stand for the longer waves that the mesh misses, so their shares, and those of the lowest frequencies, depend on the mesh.", "Tunnelling between branches is in the conductivity, and is left out of the shares of the heat and of the medians.", "The grains' walls are taken to scatter every phonon. The values by axis within one grain have the bulk crystal's tunnelling.", "Wavevectors q are in the reciprocal axes of the conventional cell."], "values": {"conductivity_W_per_m_K": 5.8, "conductivity_by_axis_W_per_m_K": {"a": 5.1, "b": 5.1, "c": 7.3}, "isotopically_pure_conductivity_W_per_m_K": 6.0, "conductivity_in_100_nm_grains_W_per_m_K": 4.6, "conductivity_by_axis_within_one_100_nm_grain_W_per_m_K": {"a": 3.9, "b": 3.9, "c": 6.0}, "frequency_below_which_heat_is_carried_in_100_nm_grains_cm-1": {"50%": 124, "90%": 285}, "percent_of_heat_by_the_lowest_three_branches_in_100_nm_grains": 66, "lattice_thermal_diffusivity_mm2_per_s": 2.4, "isochoric_heat_capacity_MJ_per_m3_K": 2.46, "heat_carriers": {"median_free_path_nm": 13, "median_speed_km_per_s": 3.3, "median_lifetime_ps": 3.7, "percent_of_heat_capacity_that_carries_half_the_heat": 2.5}, "frequency_below_which_heat_is_carried_cm-1": {"50%": 103, "90%": 259}, "percent_of_heat_by_frequency_cm-1": {"0 to 50": 22, "50 to 100": 26, "100 to 150": 25, "150 to 200": 13, "200 to 250": 4, "250 to 300": 4, "300 to 350": 2, "over 350": 5}, "percent_of_heat_by_branch": {"1": 26, "2": 18, "3": 29, "4": 6, "5": 5, "6": 2, "7 to 15": 14}, "modes_that_carry_the_most_heat": [{"branch": 1, "at": "q = (1/17, 1/17, 1/5)", "equivalent_wavevectors": 8, "frequency_cm-1": 36, "speed_km_per_s": 3.9, "lifetime_ps": 58, "percent_of_heat": 3.3}, {"branch": 3, "at": "q = (1/17, 0, 1/5)", "equivalent_wavevectors": 8, "frequency_cm-1": 50, "speed_km_per_s": 6.9, "lifetime_ps": 16, "percent_of_heat": 3.2}, {"branch": 2, "at": "q = (1/17, 1/17, 0)", "equivalent_wavevectors": 4, "frequency_cm-1": 32, "speed_km_per_s": 4.0, "lifetime_ps": 82, "percent_of_heat": 2.8}, {"branch": 3, "at": "q = (1/17, 0, 0)", "equivalent_wavevectors": 4, "frequency_cm-1": 36, "speed_km_per_s": 6.4, "lifetime_ps": 26, "percent_of_heat": 2.6}, {"branch": 1, "at": "q = (1/17, 0, 0)", "equivalent_wavevectors": 4, "frequency_cm-1": 16, "speed_km_per_s": 3.0, "lifetime_ps": 92, "percent_of_heat": 2.0}, {"branch": 3, "at": "q = (0, 0, 1/5)", "equivalent_wavevectors": 2, "frequency_cm-1": 43, "speed_km_per_s": 8.1, "lifetime_ps": 15, "percent_of_heat": 1.1}, {"branch": 1, "at": "q = (1/17, 1/17, 2/5)", "equivalent_wavevectors": 8, "frequency_cm-1": 45, "speed_km_per_s": 3.8, "lifetime_ps": 25, "percent_of_heat": 1.1}, {"branch": 2, "at": "q = (1/17, 0, 1/5)", "equivalent_wavevectors": 8, "frequency_cm-1": 34, "speed_km_per_s": 4.5, "lifetime_ps": 13, "percent_of_heat": 1.1}], "heat_capacity_weighted_anharmonic_linewidth_percent_of_frequency": 3.5, "cubic_forces_at_classical_thermal_displacements_percent_of_harmonic": 24, "four_phonon_percent_of_heat_carrying_phonons_scattering": 12, "tunnelling_percent_of_conductivity": 5}, "structure": {"cell": {"a": 3.571, "c": 12.503}, "sites": [["Ca", "4e", 0, 0, 0.3369], ["Zn", "2a", 0, 0, 0], ["N", "4e", 0, 0, 0.1456]], "relaxed_in": "r²SCAN", "starting_structure": "a measured one from the Crystallography Open Database"}, "ground_state": {"method": "r²SCAN", "program": "dft", "energy_above_hull_meV_per_atom": 0, "magnetic_order": "none"}, "notes_on_the_results": {"notes": ["The conductivity would be 16% higher without four-phonon scattering, and 1% lower in the relaxation-time approximation.", "Our own correction for the longest sound waves, which phono3py's mesh samples poorly, gives 7% of the conductivity.", "Tunnelling isn't calculated again for the mean values without four-phonon scattering, with one isotope of each element and in grains, but is held at 0.29 W/(m K).", "By the fitted force constants, the lowest optical mode at Γ is 163 cm⁻¹, moving the atoms mostly perpendicular to c, with 57% of its kinetic energy on Zn and 42% on Ca; and the lowest mode of the waves that double the cell, at the zone-boundary point q = (0, 0, 1), is 68 cm⁻¹, moving the atoms mostly perpendicular to c, with 72% of its kinetic energy on Ca and 28% on N.", "A separate calculation of its harmonic spectrum, by frozen waves, found no imaginary mode at its own wavevectors.", "The remaining notes are on the crystal's structure and ground state.", "At its size, the gap in r²SCAN is typically 20 to 40% too narrow, by our tests, and can be under half the real one."]}, "run_times": {"this_property": ["Drawing of randomly displaced supercells: 1 s on 4 vCPUs (AMD EPYC).", "r²SCAN single point, 102 runs: from 7 s (25 atoms, 2×2×2 k-mesh) to 25 s (30 atoms, 16 k-points) on 4 vCPUs (AMD EPYC), summing to 26 min.", "r²SCAN single point, 4 runs (30 atoms, 36 k-points): 11 to 16 s each on 16 vCPUs (AMD EPYC), summing to 53 s.", "r²SCAN DFPT permittivity and Born charges with their ground state (5 atoms, 288 k-points, further k-points of its own for the field's response): 21 s on 4 vCPUs (AMD EPYC).", "phono3py and FourPhonon, phonon Boltzmann transport with three-phonon scattering and randomly sampled four-phonon processes, after a fit of force constants to given forces (5 atoms, 2,890 three-phonon q-points): 3.8 min on 16 vCPUs (AMD EPYC).", "Together these used 3.0 vCPU-hours."]}}